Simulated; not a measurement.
{"material": "A free film of polar orthorhombic (Pca2₁) Hf0.5Zr0.5O2 with (101) faces, 12 layers of cations thick, at its crystal's own lattice, bare", "series": ["A free film of polar orthorhombic (Pca2₁) Hf0.5Zr0.5O2 with (101) faces, at its crystal's own lattice, bare. What changes is the thickness.", "A free film of a compound in the phase polar orthorhombic (Pca2₁) with (101) faces, 12 layers of cations thick, at its crystal's own lattice, bare. What changes is the compound.", "A free film of Hf0.5Zr0.5O2 with faces that come from the fluorite cube's {110}, 12 layers of cations thick, at its crystal's own lattice, bare. What changes is the phase and its face.", "A free film of polar orthorhombic (Pca2₁) Hf0.5Zr0.5O2 with (101) faces, 12 layers of cations thick, at its crystal's own lattice. What changes is what cancels the polarisation's bound charge."], "method": "Plane-wave PAW DFT in VASP 6.6.1, with static nuclei and a 600 eV cutoff, on a neutral periodic film of Zr12Hf12O48 with 14 Å of vacuum and a dipole correction. It was cut from the crystal's r²SCAN+rVV10 structure (indexed on a cell of 5.248, 5.039 and 5.061 Å at 90.0°, 90.2° and 90.0°), with a face of 5.039 × 7.304 Å at 90.0°. Hf and Zr fill alternate planes, which cross the film. Energies are on a 2×1 k-mesh that is shifted off Γ. Levels are on a 2×2 one with Γ, which can miss a band's edge, and so are HSE06's energies, as differences from r²SCAN+rVV10's. One-shot HSE06 is HSE06's energy and levels on r²SCAN+rVV10's orbitals, without self-consistency. There is no vibrational energy, substrate or electrode. The learned potential PET-MAD, with an electrostatic term of ours, relaxed 474 arrangements of a face on 1 cut between the layers of cations, with the inside held, and then 49 whole films. It also relaxed 11 starts made from the forms that like films take at another thickness or strain, in a smaller cell or in a like compound, or from its own with Hf and Zr exchanged. With steps from PET-MAD, r²SCAN+rVV10 relaxed 3 structures, and this is the lowest that keeps the phase. The others ended +0.12 and -1.47 eV from it. One that only DFT keeps may have little or no barrier against leaving its phase. No larger cell was searched, and no other phase unless this film or a like one fell into it. Every atom was free, with no symmetry. The other functionals' values are single points on that structure and on its crystal's. By our own marks, a film keeps its phase if at most a twentieth of its middle layers' bonds break, as few are new, and as vectors they lie within 0.35 Å of the crystal's on average. A bond that moves by over 1.2 Å counts as broken.", "known_errors": ["r²SCAN+rVV10's bare surface energies, as means over Wulff shapes, against 17 measured on oxides, nearly all by calorimetry on powders: 28% off on average (our mark is 25%), and 7 are too large in size; the changes between them are 79% off (mark 50%), and 37 of 49 go the right way. This missed our marks. The measurements disagree too: monoclinic ZrO2 has 3.45 J/m² by its heat of solution (Radha et al., 2009), and 1.93 by that of adsorbing water (Drazin and Castro, 2015).", "r²SCAN+rVV10's shifts of the outer atoms, against 18 from diffraction on TiO2, Al2O3, MgO and ZnO: 64% off on average (our mark is 40%), and 12 are too large in size; 16 of 18 have the right sign. This missed our marks.", "The crystals' ionisation energies in HSE06, one-shot or self-consistent, against 9 from photoemission on oxides and GaN: 7% off on average (our mark is 10%), and 3 are too large in size; the changes between them are 71% off (mark 50%), and 24 of 27 go the right way. This missed our marks.", "A search with twice the effort, from another seed, found a lower form, by over 0.02 J/m², in 0 of 40 bare films that keep their phase. The largest gain was 0.00 J/m², or 0% of their mean surface energy.", "The records give the forms so found, but a film with no such start may have missed as much.", "In PBEsol, Quantum ESPRESSO's energies for each area differ from VASP's by 1.1% on average, in 82 of our bare films.", "On average over the 306 of our bare Hf0.5Zr0.5O2 films that had both, one-shot HSE06 differs from self-consistent HSE06 by 0.2% in the energy for each area, +0.05 eV (+0.6%) in the ionisation energy and +0.13 eV (+2.4%) in the gap."], "doubts": ["Some of these results are doubtful; see the notes after them."], "thickness_at_the_crystal's_density_nm": 2.18, "r²SCAN+rVV10_phase": "Of the 81 bonds that its middle has as cut, it has broken 0, and it has made 0 new. As vectors they lie 0.17 Å from the crystal's. The coordination there is 6.5. So it keeps its phase. It is only metastable, as another film that was found lies 1.47 eV a cell (61 meV per cation) lower in r²SCAN+rVV10, at the same lattice. Of the 81 bonds that that one's middle has as cut, it has broken 20, and it has made 8 new. As vectors they lie 0.72 Å from the crystal's. The coordination there is 6.8. So it has left its phase, as it was cut. Of the compound's crystals that we calculated, each turned and strained to fit, the nearest to its middle is polar orthorhombic (Pca2₁), with the atoms a root-mean-square 0.03 Å off, and the next is non-polar orthorhombic (Pbcn), at 0.41 Å. So it may be the same phase turned or shifted.", "energies": {"about": "The film's energy over that of its crystal, for the area of its two faces, so it's their mean.", "excess_energy_J_per_m2": {"r²SCAN+rVV10": 2.326, "r²SCAN": 2.059, "PBEsol": 1.946, "LDA": 2.179, "one-shot HSE06": 1.901, "spread_as_percent_of_the_main_value": 18}, "the_compound's_usual_phase": "monoclinic (P2₁/c)", "the_film's_energy_over_that_phase's_crystal_meV_per_cation": {"r²SCAN+rVV10": 484.0, "r²SCAN": 448.8, "PBEsol": 427.7, "LDA": 460.4, "one-shot HSE06": 430.0}, "its_own_crystal's_part_of_that_meV_per_cation": {"r²SCAN+rVV10": 38.7, "r²SCAN": 54.6, "PBEsol": 55.2, "LDA": 43.3, "one-shot HSE06": 66.1}}, "r²SCAN+rVV10_stress": {"about": "The film's stress beyond its crystal's, as the mean of its two faces. It's positive where a face would shrink, and x is along the cell's first axis.", "excess_stress_N_per_m": {"xx": -4.01, "yy": 1.15, "xy": -0.24}}, "r²SCAN+rVV10_polarisation": {"the_crystal's_bound_charge_by_formal_charges": "0.87 e on each face of the cell (38 μC/cm²), positive on the bottom", "cations'_mean_shift_against_the_anions_along_x_y_and_the_normal_A": {"in_the_crystal": [0.0, -0.211, -0.197], "in_the_film's_middle": [-0.003, -0.17, -0.063]}, "about_that_shift": "The film's is the crystal's, plus the mean change in each middle cation's offset from the centre of the 8 anions that are its nearest in the unstrained crystal.", "that_shift_in_the_middle_along_the_crystal's_as_percent_of_it": 58}, "levels_eV": {"the_top's_vacuum_over_the_bottom's": {"r²SCAN+rVV10": 3.36, "r²SCAN": 3.37, "PBEsol": 3.07, "LDA": 3.08}, "about_the_edges": "Against the vacuum beside each face. The film's own edges are its last filled and first empty levels, wherever in the film they lie. The crystal's edges are those of the bulk, placed by the mean potential at the middle layers' cations, so they leave out surface states and confinement.", "the_film's_own_edges": {"r²SCAN+rVV10": {"top": {"ionisation_energy": 6.72, "electron_affinity": 5.18}, "bottom": {"ionisation_energy": 3.36, "electron_affinity": 1.83}, "gap": 1.53}, "one-shot HSE06": {"top": {"ionisation_energy": 7.48, "electron_affinity": 4.8}, "bottom": {"ionisation_energy": 4.13, "electron_affinity": 1.45}, "gap": 2.68}}, "the_crystal's_edges": {"r²SCAN+rVV10": {"top": {"ionisation_energy": 8.34, "electron_affinity": 3.84}, "bottom": {"ionisation_energy": 4.99, "electron_affinity": 0.49}, "gap": 4.5}, "one-shot HSE06": {"top": {"ionisation_energy": 9.09, "electron_affinity": 3.37}, "bottom": {"ionisation_energy": 5.74, "electron_affinity": 0.01}, "gap": 5.72}}}, "r²SCAN+rVV10_structure": {"about": "Coordinations are Hoppe's effective ones, with their weighted bond lengths. An anion's charge is Bader's, with its hydrogens'. A face's anions are those down to 1.2 Å under its outer layer of cations.", "space_group_within_0.05_A": "P1", "its_cut_leaves_two_like_faces": false, "the_crystal": {"coordination": 6.8, "bond_A": 2.139, "bader_charge_e": 2.67, "anions": ["4 O on 3 cations at 2.11 Å, -1.33 e", "4 O on 4 cations at 2.18 Å, -1.34 e"]}, "layers_of_cations_from_the_top": {"coordination": [4.8, 6.1, 6.4, 6.4, 6.4, 6.5, 6.5, 6.6, 6.6, 6.7, 6.6, 5.2], "bond_A": [2.06, 2.107, 2.13, 2.122, 2.125, 2.127, 2.127, 2.13, 2.126, 2.136, 2.128, 2.064], "bader_charge_e": [2.59, 2.65, 2.68, 2.67, 2.67, 2.67, 2.67, 2.67, 2.67, 2.67, 2.65, 2.57]}, "spacings_between_them_A": [1.604, 1.937, 1.875, 1.825, 1.841, 1.836, 1.831, 1.85, 1.715, 2.061, 1.346], "their_changes_from_the_crystal's_percent": [-11.8, 6.5, 3.1, 0.4, 1.3, 1.0, 0.7, 1.7, -5.7, 13.4, -26.0], "each_face's_anions_and_any_foreign_ones_inside": {"top": ["2 O on 2 cations at 1.99 Å, -1.24 e", "3 O on 3 cations at 2.14 Å, -1.31 e"], "bottom": ["1 O on 2 cations at 2.01 Å, -1.25 e", "3 O on 3 cations at 2.14 Å, -1.32 e"]}, "cell_A": [[5.039, 0.0, 0.0], [0.0, 7.304, 0.0], [0.0, 0.0, 35.2]], "fractional_positions": {"O": "0.8576 0.9465 0.8009; 0.5232 0.4206 0.7821; 0.0166 0.5520 0.7774; 0.4300 0.9684 0.7694; 0.0190 0.1913 0.7419; 0.4458 0.6845 0.7250; 0.9132 0.8136 0.7237; 0.5037 0.2247 0.7200; 0.9563 0.4621 0.6926; 0.5269 0.9496 0.6734; 0.0505 0.0656 0.6676; 0.4948 0.4836 0.6645; 0.0533 0.7182 0.6391; 0.4766 0.2089 0.6213; 0.9468 0.3277 0.6164; 0.5293 0.7457 0.6148; 0.9540 0.9772 0.5852; 0.5311 0.4706 0.5687; 0.0606 0.5894 0.5636; 0.4737 0.0030 0.5631; 0.0499 0.2388 0.5330; 0.4741 0.7308 0.5164; 0.5301 0.2611 0.5111; 0.9437 0.8487 0.5110; 0.9541 0.4985 0.4808; 0.5300 0.9901 0.4644; 0.4729 0.5199 0.4593; 0.0596 0.1061 0.4585; 0.0534 0.7588 0.4286; 0.4762 0.2496 0.4125; 0.5386 0.7772 0.4075; 0.9457 0.3642 0.4071; 0.9773 0.0135 0.3722; 0.5345 0.5082 0.3605; 0.4834 0.0334 0.3570; 0.0642 0.6238 0.3553; 0.0543 0.2840 0.3262; 0.4666 0.7677 0.3091; 0.5390 0.2861 0.3045; 0.9391 0.8703 0.3017; 0.9836 0.5353 0.2662; 0.5176 0.0240 0.2577; 0.4808 0.5380 0.2561; 0.0401 0.1338 0.2550; 0.9861 0.8109 0.2153; 0.4171 0.2759 0.2048; 0.4693 0.7865 0.2040; 0.9077 0.3971 0.1991", "Zr": "0.7214 0.7286 0.7742; 0.2525 0.9671 0.7193; 0.7369 0.2404 0.6712; 0.2684 0.4933 0.6174; 0.7364 0.7525 0.5649; 0.2661 0.0124 0.5131; 0.7390 0.2710 0.4612; 0.2653 0.5296 0.4092; 0.7414 0.7851 0.3562; 0.2434 0.0465 0.3098; 0.7184 0.2991 0.2470; 0.2005 0.5559 0.2139", "Hf": "0.6976 0.1726 0.7742; 0.2390 0.4457 0.7379; 0.7358 0.6995 0.6760; 0.2662 0.9631 0.6232; 0.7396 0.2212 0.5720; 0.2666 0.4808 0.5192; 0.7380 0.7399 0.4668; 0.2727 0.9971 0.4148; 0.7358 0.2572 0.3627; 0.2800 0.5097 0.3116; 0.7150 0.7717 0.2574; 0.2649 0.0228 0.2140"}}, "notes_on_the_results": {"doubts": ["By formal charges, the crystal's polarisation and any moved ions leave over 11 μC/cm² on each face. So its energy and stress include those of the field and the changed polarisation throughout it, and aren't its faces' own.", "Any faces with which it leaves its phase are passed over, so its faces needn't be those that it has at other thicknesses.", "No barrier towards the lower film was calculated, so this one may only rest on a shoulder on the way there."]}, "run_times": ["a crystal's r²SCAN+rVV10 relaxation in VASP, with steps from PET-MAD, 5 runs (12 to 24 atoms): 246 to 776 s each on 16 vCPUs (AMD EPYC, Intel Xeon).", "a search of the faces with the learned potential PET-MAD, 2 runs (72 atoms): 442 to 610 s each on 16 vCPUs (AMD EPYC).", "a film's r²SCAN+rVV10 relaxation in VASP, with steps from PET-MAD, 8 runs (72 atoms): 1,046 to 6,601 s each on 16 vCPUs (AMD EPYC, Intel Xeon).", "relaxations with the learned potential PET-MAD, 2 runs (72 atoms): 165 to 308 s each on 8 vCPUs (AMD EPYC).", "a film's single points in VASP, in r²SCAN+rVV10, r²SCAN, PBEsol and the LDA, with Bader's charges by critic2 (72 atoms): 1,268 s on 16 vCPUs (AMD EPYC).", "a film's one-shot HSE06 single point in VASP, after one in r²SCAN+rVV10 (72 atoms): 2,236 s on 16 vCPUs (Intel Xeon).", "a crystal's single points in VASP, in r²SCAN+rVV10, r²SCAN, PBEsol and the LDA, with Bader's charges by critic2 (12 atoms): 143 s on 8 vCPUs (Intel Xeon).", "a crystal's one-shot HSE06 single point in VASP, after one in r²SCAN+rVV10, 3 runs (12 atoms): 174 to 288 s each on 8 vCPUs (AMD EPYC).", "a crystal's single points in VASP, in r²SCAN+rVV10, r²SCAN, PBEsol and the LDA, with Bader's charges by critic2, 2 runs (12 atoms): 169 to 322 s each on 16 vCPUs (AMD EPYC)."]}